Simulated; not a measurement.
{"formula": "RhPtSn4", "space_group": "P4/mmm", "property": "orbital make-up of the electronic states", "method": {"name": "r²SCAN, with Löwdin's projections of the states", "program": "our DFT code", "known_error": "In our tests on 61 crystals, our DFT code and VASP agreed within 0.05 eV on a centre and 1 point on a share nine times in ten, but another choice of orbitals often changes a share by 10 to 60% of itself, and typically moves a centre by 0.1 eV, or by 0.3 for an early metal's d and 0.7 for a metal's p."}, "notes": ["Our DFT code projects the states on free atoms' orbitals, made orthogonal by Löwdin's method, and our own script averages over energy, so counts and shares are approximate.", "A shell's centre is the mean energy of the middle 80% of its filled states, over all its element's atoms, and its marks are the means around their 10% and 90% points. Its count includes its share of the bonds, so a formally empty shell has one too.", "Energies are from the Fermi level, and states are counted down to −12 eV, or −17 for Sn 5s and Sn 5p. A shell may have gaps between its marks, so its centre is a mean and needn't be a level. Weight in a distant band can pull a mark far out, and the centre too.", "Densities of states are of both spins, and are converged to about 5%, except beside narrow peaks and in dips. Those at the Fermi level are averaged over about 0.1 eV, so beside a steep edge they take in its tail.", "The rest of the states lies in shells that aren't named, such as most elements' outer s, or in no orbital, as between the atoms. Most metals' empty p shells aren't projected on, so their neighbours' counts and shares take in part of that weight.", "These states are calculated without spin–orbit coupling, which would split Pt 5d and Sn 5p."], "structure": {"cell": {"a": 4.521, "c": 6.421}, "sites": [["Rh", "1a", 0, 0, 0], ["Pt", "1d", 0.5, 0.5, 0.5], ["Sn", "4i", 0, 0.5, 0.2451]], "relaxed_in": "r²SCAN", "starting_structure": "a calculated one from the Alexandria database"}, "values": {"filled_shells": {"Rh 4d": {"electrons_per_atom": 8.5, "centre_eV": -2.81, "lower_mark_eV": -4.9, "upper_mark_eV": -1.4}, "Pt 5d": {"electrons_per_atom": 9.0, "centre_eV": -4.06, "lower_mark_eV": -5.9, "upper_mark_eV": -2.4}, "Sn 5s": {"electrons_per_atom": 1.4, "centre_eV": -7.77, "lower_mark_eV": -10.4, "upper_mark_eV": -2.3}, "Sn 5p": {"electrons_per_atom": 2.5, "centre_eV": -3.86, "lower_mark_eV": -8.3, "upper_mark_eV": -0.8}}, "states_at_the_fermi_level_per_eV_per_atom": 0.27, "mean_states_per_eV_per_atom_in_ranges_from_the_fermi_level": {"−1.5 to 0 eV": 0.45, "−0.3 to 0 eV": 0.29, "0 to 0.3 eV": 0.29, "0 to 1.5 eV": 0.41}, "shares_at_the_fermi_level_percent": {"Sn 5p": 55, "Sn 5s": 15, "Rh 4d": 15, "Pt 5d": 8, "the rest": 8}, "states_at_the_fermi_level_per_eV_per_atom_of_its_element": {"Rh 4d": 0.24, "Pt 5d": 0.13, "Sn 5s": 0.062, "Sn 5p": 0.22}}, "ground_state": {"method": "r²SCAN", "program": "our DFT code", "energy_above_hull_meV_per_atom": 0, "magnetic_order": "none"}, "notes_on_the_results": {"notes": ["Within 1.5 eV of the Fermi level the density of states, per eV and atom and averaged over about 0.1 eV, is highest (0.73) at −1.35 eV. Within 1.5 eV of the Fermi level it is lowest (0.27) at the Fermi level."]}, "run_times": {"this_property": ["Our DFT code, r²SCAN single point with density of states (6 atoms, 384 k-points, 2,250-point k-mesh for the density of states): 37 s on 4 vCPUs (AMD EPYC)."]}}